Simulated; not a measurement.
{"formula": "Ag5Bi", "space_group": "Cmmm", "property": "optical response and colour of a metal", "method": {"name": "r²SCAN", "program": "dft", "known_error": "In our tests on 21 metals, its reflectance near 633 nm missed the measured one by 4 percentage points in the median, but by 19 to 28 in copper, TiN and AuAl₂, and in an earlier test by 38 in VN."}, "notes": ["The spectrum is that of independent particles, without local fields or spin–orbit coupling. The free electrons' damping isn't calculated, but taken as 0.1 eV. The transitions between bands are smeared by 0.1 eV, and their lifetimes, which would smooth peaks and dips, are left out.", "A reflectance is a flat surface's at normal incidence, and the colour is that of its mirror reflection in daylight. They and ε are means over polarisations. The film is free-standing and has that mean ε, and the sunlight is AM1.5G. The sphere is far smaller than the wavelength, and a value for a range is a mean over photon energy.", "r²SCAN puts the filled d bands of Ag too high, so any transitions from them begin too low, in a true metal by some tenths of an eV.", "The lowest plasmon is taken as the first energy at which ε₁ rises through zero with an ε₂ under 2, or under 5 if that zero is sharp."], "structure": {"cell": {"a": 4.253, "b": 12.923, "c": 4.234}, "sites": [["Ag", "2a", 0, 0, 0], ["Ag", "4i", 0, 0.3254, 0], ["Ag", "4j", 0, 0.1737, 0.5], ["Bi", "2c", 0.5, 0, 0.5]], "relaxed_in": "r²SCAN", "starting_structure": "a calculated one from the Alexandria database"}, "values": {"unscreened_plasma_energy_of_free_electrons_eV": 6.15, "least_unscreened_plasma_energy_over_polarisations_eV": 5.93, "polarisation_of_plasmon_and_onset": "none, as they are those of the mean ε", "lowest_plasmon_eV": null, "interband_onset_eV": null, "reflectance_percent": {"450 nm": 62, "550 nm": 67, "633 nm": 71, "650 nm": 71}, "permittivity_at_633_nm": {"ε1": -14, "ε2": 15}, "interband_ε2": {"0.5 eV": 66, "0.75 eV": 63, "1 eV": 41, "1.25 eV": 28, "1.5 eV": 22, "2 eV": 14, "3 eV": 8.3, "5 eV": 4.8}, "plasmonic_quality_−ε1/ε2_at_633_nm": 0.92, "colour_CIELAB": {"L*": 86, "a*": 3, "b*": 4, "C*": 5}, "sunlight_absorbed_by_an_opaque_piece_percent": 27, "daylight_through_a_10_nm_film_percent": 30, "width_of_hyperbolic_range_eV": 0.0, "absorption_of_a_small_sphere_in_water_um2_per_um3": {"400 to 700 nm": 19, "700 to 1350 nm": 3.5}, "mean_interband_ε2_from_800_to_2500_nm": 42}, "ground_state": {"method": "r²SCAN", "program": "dft", "energy_above_hull_meV_per_atom": 73, "magnetic_order": "none"}, "notes_on_the_results": {"notes": ["The free electrons' plasma energy is 6.15 eV (6.5 along a, 5.9 along b and 5.9 along c). The mean ε₁ first rises through zero at 8.12 eV, but with an ε₂ of 2.2 that is too damped to count as a plasmon. With such a loss a zero counts only if its width is under a fifth of its energy, and this one's width is more than that energy. The mean ε has no plasmon up to 22 eV.", "The mean ε₂ of the transitions between bands is already over 1 at 0.3 eV, the lowest energy that is looked at, so no onset is given.", "At 633 nm, depending on the polarisation, it reflects 73% along a, 75% along b and 66% along c, a contrast of 9 points.", "The absorption of a small sphere of it in water has no strong, clear peak between 0.5 and 5 eV, but rises to 96 μm² per μm³ by 5 eV. The sphere's plasmon needs ε₁ near −3.5 and a small ε₂."]}, "run_times": {"this_property": ["r²SCAN single point with independent-particle optics (6 atoms, 480 k-points, 240-point k-mesh for the optics, 91 bands, k·p interpolation between the k-points): 55 s on 4 vCPUs (AMD EPYC)."]}}